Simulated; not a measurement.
{"formula": "GeSi", "space_group": "F-43m", "property": "point defect", "of": {"defect": "interstitial Mn"}, "method": {"name": "r²SCAN supercell at one k-point, searched from several starting structures in PBEsol, corrected for its size, and set against HSE06's band edges, with the energies of the states that are stable or nearly so from a larger supercell of 128 atoms", "program": "VASP 6.6.1, with our DFT code for the band edges and the permittivity, and pydefect 0.10.1 for the correction", "known_error": "Twenty-nine levels of Ti to Cu, nearly all in tetrahedral semiconductors, were 0.2 eV from measured ones on average, but both in gaps of over 3.5 eV were 0.8 too high; formation energies were 0.5 eV off for Schottky and Frenkel pairs, nearly all in halides, and a like calculation of neutral oxygen vacancies was 0.8 eV off; those tests had no larger supercell."}, "caution": "Some of these results are doubtful; see the notes after them.", "structure": {"cell": {"a": 5.545}, "sites": [["Ge", "4a", 0, 0, 0], ["Si", "4c", 0.25, 0.25, 0.25]], "relaxed_in": "r²SCAN", "starting_structure": "a calculated one from the Materials Project"}, "values": {"host_band_gap_eV": 1.1, "stable_charges": [2, 1, 0], "transition_levels": [{"charges": "+2/+1", "above_valence_band_eV": 0.19, "below_conduction_band_eV": 0.91}, {"charges": "+1/0", "above_valence_band_eV": 0.7, "below_conduction_band_eV": 0.4}], "formation_energy_with_fermi_level_at_valence_band_top_eV": {"+2": 1.76, "+1": 1.95, "0": 2.65, "-1": 3.81}, "formation_energy_with_fermi_level_in_mid_gap_eV": 2.5, "growth_for_these_energies": {"favours_the_defect": "most", "chemical_potentials_from_elements_at_0_K_eV": {"Mn": -0.71}, "in_equilibrium_with": ["the phases into which the crystal would decompose, in its place", "elemental Si", "solid Mn₄Si₇ from our own calculations"]}, "unpaired_electrons": {"+2": 5, "+1": 4, "0": 3}, "capture_of_a_carrier": {"charge_before": 0, "captures": "hole", "zero_phonon_line_eV": 0.7, "relaxation_energy_eV": 0.12, "mean_phonon_energy_meV": 34, "huang_rhys_factor": 3.5, "classical_barrier_to_nonradiative_capture_eV": 0.7, "emission_peak_if_radiative_eV": 0.58, "emission_width_at_300_K_eV": 0.2}}, "ground_state": {"method": "r²SCAN", "program": "our DFT code", "energy_above_hull_meV_per_atom": 13, "magnetic_order": "none"}, "notes_on_the_results": {"notes": ["Charges from +3 to −1 were calculated, in a supercell of 54 atoms whose images lie 11.8 Å apart. There, at one mean-value k-point, away from Γ, VASP relaxed 29 defect structures with PBEsol, and then, with r²SCAN, the best at each charge that the defect held. A relaxation stops, often at its first step in the second functional, once it is predicted to gain under 4 meV more in the first or 8 meV in the second, and that gain is counted. One that runs out of steps may have up to 50 meV left. The size correction (after Kumagai and Oba) uses a static permittivity of 13.0.", "Aligned by the mean electrostatic potential, HSE06's valence-band top lies 0.20 eV below r²SCAN's, and its conduction-band bottom 0.13 eV above r²SCAN's, whose gap is 0.78 eV with the supercell's settings. Unless it is said below, a deep level stays put while those edges move, so its depth changes by that edge's shift.", "With r²SCAN, VASP also relaxed the states that are stable or nearly so in a larger supercell, of 128 atoms whose images lie 15.7 Å apart, and corrected them likewise. That changed their energies by −0.04 eV at +2, +0.03 eV at +1, +0.05 eV at 0 and −0.03 eV at −1. The results include those changes, while the structures, the relaxation that follows a capture and any other state's energy are the first cell's. Counting from the valence-band top, the first cell alone gave (+2/+1) at 0.12 eV; (+1/0) at 0.68 eV.", "No negative state was found to be stable in the gap (though the crossing (0/−1) lies only 0.07 eV inside the conduction band).", "At a charge of +2, with five unpaired electrons and 90% of the atoms' spin on one Mn, it has 4 Si at 2.47 to 2.52 Å and 6 Ge at 2.78 to 2.88 Å. At a charge of +1, with four unpaired electrons and 93% of the atoms' spin on one Mn, it has 4 Si at 2.41 to 2.48 Å and 6 Ge at 2.76 to 2.88 Å. At a charge of 0, with three unpaired electrons and 93% of the atoms' spin on one Mn, it has 4 Si at 2.37 to 2.48 Å and 6 Ge at 2.71 to 2.86 Å.", "These energies put the crystal 13 meV per atom above its competing phases of other formulas, which is within the functional's error, so it is taken as level with them, which narrows the chemical potentials' range or fixes them. From its element at 0 K, whatever else that would form, it costs 0.71 eV less.", "At a charge of 0 the defect can capture a hole from the valence-band top, which frees 0.70 eV. The atoms then move, by 1.4 amu^½ Å in mass-weighted distance, and give 0.12 eV to phonons, so the emission peaks at 0.58 eV. Of that relaxation, 0.02 eV is the correction for the cell's size, mostly for the ions' polarisation beyond it. The motion and its forces are only those within the cell. By the forces that set off that motion, the phonons' mean energy is 34 meV, and so the Huang–Rhys factor is 3.5. That makes the band 0.15 eV wide at half its height in the cold, and 0.20 eV at 300 K. The two states' parabolas cross 0.70 eV up, which is the classical barrier to capture without light. Any error in HSE06's gap passes into these energies. Stiff modes rule the phonons' mean energy, so the Huang–Rhys factor is a lower bound. This isn't the light of a transition within Mn's own d or f shells, which wasn't calculated. In our tests in GaN, this method's emission peaks were 0.15 to 0.9 eV too low.", "Where Mn has a partly filled d or f shell, its levels are less sure, since r²SCAN misplaces such a shell. That near the valence-band top, and at so high a charge, (+2/+1) may not lie in the gap at all, given the error of the correction for the cell's size.", "With the Fermi level at the valence-band top, the formation energy is 4.09 eV at a charge of +3. By these runs that charge is never stable, and in a larger cell the defect may not keep it.", "The level (+2/+1) lies inside r²SCAN's own valence band, and would leave the gap if it moved with that edge to HSE06's. Only its likeliest places were calculated, so a lower one may have been missed. Only the nearest neighbours are listed, so longer bonds may be left out.", "Another form of this crystal is 5 meV per atom lower, so this one may be unstable to a distortion that this supercell can't hold.", "The functionals r²SCAN, HSE06 and DD-RSH-CAM agree that this defect can turn positive (a donor level), and that it is stable at a charge of +2, +1 and 0. A level counts here however deep it is, and needn't dope the crystal. Further charges may be stable in DD-RSH-CAM. Of the levels that can be compared, (+2/+1) differs most: r²SCAN, HSE06 and DD-RSH-CAM put it 17%, 40% and 81% of the way up their gaps, and differ by 64% of the gap. Levels that aren't settled in DD-RSH-CAM are left out of this comparison, and the functionals may differ more on those. These results aren't independent: each hybrid starts from r²SCAN's structures and spins and tries no other charge, and r²SCAN takes HSE06's band edges.", "Across a series of dopants between the atoms in this crystal, r²SCAN and HSE06 agree on the trend of the levels that both give as values. Among 7 dopants, 25 pairs of those levels have the same charges and lie at least 5% of the gap apart in some functional, and both put 25 of these pairs in the same order. That leaves out any level that one of them doesn't settle, on which they may agree less. On whether a dopant can turn positive, negative, both or neither anywhere in the gap, they agree for 14 of the 14 whose stable charges both give. DD-RSH-CAM has too few of those levels to be compared.", "The remaining notes are on the crystal's structure and ground state.", "At its size, the gap in r²SCAN is typically 20 to 40% too narrow, by our tests, and can be under half the real one."]}, "run_times": {"this_property": ["Our DFT code, r²SCAN single point (2 atoms, 6×6×6 k-mesh): 2 s on 4 vCPUs (AMD EPYC 9R05).", "Our DFT code, HSE06 single point with band energies (2 atoms, 7×7×7 k-mesh, bands at 3 k-points): 6 s on 16 vCPUs (AMD EPYC).", "Our DFT code, r²SCAN single point with band energies (2 atoms, 432 k-points, bands at 4 k-points): 3 s on 4 vCPUs (Intel Xeon 6975P-C).", "Our DFT code, r²SCAN DFPT Γ-point phonons, permittivity and Born charges with their ground state (2 atoms, 7×7×7 k-mesh, 10×10×10 k-mesh for the density and further k-points of its own for the field's response): 12 s on 4 vCPUs (Intel Xeon 6975P-C).", "pydefect, finite-size charge corrections, 36 runs: 1 to 3 s each on 4 vCPUs (AMD EPYC), summing to 71 s.", "Its runs, timed or not, include those on the perfect crystal, and any on an element, but not those behind its hull of competing phases."]}}